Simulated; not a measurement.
{"fragment": "SiFCH3", "formula": "SiCH3F", "face": "CoSi₂(111)", "about": "Part of a network of reactions for the thermal atomic layer deposition of CoSi2 on itself. The slab was cut from the crystal at rev-vdW-DF2's lattice (a = 5.349 Å), and is 10.7 Å thick, with its lowest 50% of atoms held and Si outermost. In rev-vdW-DF2 it had the lowest surface energy of 18 endings of 9 low-index faces that aren't polar, each in its smallest cell, at chemical potentials midway between those of the film's equilibria with its two neighbouring solids. In rev-vdW-DF2's tests of this slab with Cl, CO and an adatom, a finer k-mesh than the energies' moved an energy of adsorption by up to 0.02 eV (1.6%), a wider cell (where the site was the same) by 0.01 eV (1.2%), and more held layers by 0.09 eV (7.5%), where the percentages are of those energies' mean size.", "method": "Plane-wave PAW DFT. rev-vdW-DF2 made the structures and vibrations, from starts that learned potentials proposed, and r²SCAN+rVV10, optB88-vdW and RPBE are single points on those structures. optB88-vdW is close kin to rev-vdW-DF2, so their agreement shows little, and RPBE has no dispersion, so it binds large fragments too weakly. A star marks what is adsorbed. Each fragment is alone in its cell on a clean face, where a film that grows is crowded and rough. Energies are electronic, with no zero-point energy unless they say so. The slab is Co36Si72, with its lowest 54 atoms held, in a cell of 1.12 nm² by 27.5 Å, with a dipole correction. Its k-mesh is 2×2 shifted for structures and 3×3 shifted for energies, which are extrapolated from a Gaussian smearing of 0.2 eV. Each energy had a search for lower electronic states. rev-vdW-DF2's also tested for a magnet, and the other methods have spin only where it found one. Free molecules and solids were relaxed in rev-vdW-DF2 too, in cells and meshes of their own, and each method has one cutoff for them and the slab. Atoms count as bonded within 1.22 times the sum of their covalent radii plus 0.1 Å, and hollows of different stacking aren't told apart. Wavenumbers are with the slab held still, so by the reduced mass the stretch of a bond to one of its atoms is too low, by up to about half where that atom is much the lighter.", "search": "The learned potential PET-MAD relaxed 112 starts, which were made by docking it at random sites. It then tried 64 changes to the lowest. Another learned potential relaxed 144 more starts. DFT relaxed 2 of the proposed structures.", "known_errors": ["Against 9 binding energies of H, O and small molecules on Ru, Rh and Ir, derived from measurements, the mean absolute error was 0.33 eV (29% of the mean size) in rev-vdW-DF2, 0.49 (43%) in r²SCAN+rVV10, 0.33 (29%) in optB88-vdW and 0.29 (25%) in RPBE. In rev-vdW-DF2, all of them were too strong. RPBE's error is mostly that of NH₃ and two alkanes, which it binds too weakly or not at all. In rev-vdW-DF2, 7 differences between them of over 0.2 eV (0.61 on average) were 25% off, and 100% had the right sign. So rev-vdW-DF2 missed our pass mark (0.2 eV and 25%, with differences under 50% off and 85% right in sign). Trends between faces are barely tested. No measured case had a halogen, a precursor or a large ligand, or was on Mo or a compound.", "A random 75 early fragments were searched again, about three times as hard and from another seed. In rev-vdW-DF2 that found a state over 0.1 eV lower (3% of a mean formation energy) in 6 of them, by at most 0.8 eV. The larger ones among them had had about 50 to 65 starts on PET-MAD, where later ones have 112."], "first_starts_that_became_something_else_on_PET-MAD": {"SiCH3* + F*": 5}, "formation_energy_eV": {"reaction": "CH4(g) + SiH4(g) + HF(g) → SiFCH3* + 3 H2(g)", "rev-vdW-DF2": -1.79, "r²SCAN+rVV10": -2.04, "optB88-vdW": -1.77, "RPBE": -1.09, "range": "0.95 eV, 57% of their mean size (0.27 eV without RPBE)", "signs": "agree"}, "in_rev-vdW-DF2": {"bonded": "Si to 1 Co and 1 Si", "bonds_to_the_slab_Å": {"Si5–Co(s)": [2.23], "Si5–Si(s)": [2.4]}, "own_bonds_Å": {"C1–H2": 1.1, "C1–H3": 1.1, "C1–H4": 1.1, "C1–Si5": 1.87, "Si5–F6": 1.63}, "bader_charge_e": 0.2, "bader_charges_e": {"C1": -0.74, "H2": 0.04, "H3": 0.03, "H4": 0.03, "Si5": 1.71, "F6": -0.87}, "work_function_eV": {"clean": 5.15, "with_it": 4.89}, "d_band_centre_of_the_bonded_atoms_when_clean_eV": -1.26, "largest_move_of_a_slab_atom_Å": 0.18, "wavenumbers_cm-1": "39 91 101 165 176 197 219 325 689 729 760 819 1228 1387 1392 2938 3013 3037", "structure_Å": "C1 0.00 0.00 2.91; H2 0.52 -0.60 3.68; H3 0.71 0.70 2.45; H4 -0.79 0.58 3.41; Si5 -0.77 -1.15 1.65; F6 -1.56 -2.22 2.58; Co(s) -1.30 -0.96 -0.51; Si(s) 0.72 -2.15 0.06"}, "run_times": ["a search for a fragment's poses with the learned potential PET-MAD (114 atoms): 1,066 s on 16 vCPUs (Intel Xeon).", "relaxations with a learned potential, and not DFT (114 atoms): 23 s on one shared H100.", "rev-vdW-DF2 relaxation of a slab, 3 runs (108 to 114 atoms): 32 to 169 s each on 16 vCPUs (AMD EPYC, Intel Xeon).", "rev-vdW-DF2 single point on a slab, with a search for lower electronic states, 3 runs (108 to 114 atoms): 19 to 372 s each on 16 vCPUs (AMD EPYC, Intel Xeon).", "r²SCAN+rVV10 single point on a slab, with a search for lower electronic states, 2 runs (108 to 114 atoms): 115 to 315 s each on 16 vCPUs (AMD EPYC, Intel Xeon).", "optB88-vdW single point on a slab, with a search for lower electronic states, 2 runs (108 to 114 atoms): 45 to 84 s each on 16 vCPUs (AMD EPYC, Intel Xeon).", "RPBE single point on a slab, with a search for lower electronic states, 2 runs (108 to 114 atoms): 34 to 64 s each on 16 vCPUs (AMD EPYC).", "rev-vdW-DF2 force constants of an adsorbate by finite differences in the DFT code (114 atoms): 550 s on 16 vCPUs (AMD EPYC)."]}